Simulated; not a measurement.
{"formula": "NaTlUS3", "space_group": "P2_1/m", "property": "band gap", "method": {"name": "HSE06, without phonons or spin–orbit coupling", "program": "dft", "known_error": "We have no test on such magnets, and in our tests on four magnetic dioxides of actinides HSE06 missed the measured gap by 0.3 eV on average."}, "notes": ["Spin–orbit coupling, which is left out, may narrow this gap.", "In our tests on 202 insulators with thallium, it took 0.15 eV off the gap in the median, and up to 1.0.", "HSE06 with spin–orbit coupling isn't set up here for magnets.", "Coordinates of k are in the reciprocal axes of the conventional cell.", "The remaining notes are on the crystal's structure and ground state.", "A partly filled 5f shell has several states in r²SCAN, and a calculation can end in one that is up to 0.1 eV per atom above the lowest, with another gap and another ranking of the magnetic orders.", "The ground state's moments on uranium are the spins alone, without the orbital moments that spin–orbit coupling brings. The real moments on uranium, and their order, may be quite different, or they may vanish.", "r²SCAN puts the filled 5f levels of uranium too high and the empty ones too low, which can close a gap, and then makes its magnetic order unreliable.", "r²SCAN+rVV10 can give a metal moments that are too large, or that the real one lacks, and can choose the wrong order."], "caution": "The crystal's structure or ground state is in some doubt; see the notes after the results.", "values": {"band_gap_eV": 1.95, "gap_type": "direct", "valence_top_at": "zone-boundary point k = (0.5, 0, 0)", "conduction_bottom_at": "zone-boundary point k = (0.5, 0, 0)", "least_direct_gap_eV": 1.95, "band_gap_with_spin_orbit_eV": null}, "structure": {"cell": {"a": 7.705, "b": 4.06, "c": 9.637, "beta": 93.83}, "sites": [["Na", "2e", 0.235, 0.25, 0.4859], ["Tl", "2e", 0.9438, 0.25, 0.838], ["U", "2e", 0.5773, 0.25, 0.1869], ["S", "2e", 0.3145, 0.25, 0.9807], ["S", "2e", 0.5682, 0.25, 0.6754], ["S", "2e", 0.8767, 0.25, 0.3325]], "relaxed_in": "r²SCAN+rVV10", "starting_structure": "a calculated one from the Alexandria database"}, "ground_state": {"method": "r²SCAN+rVV10", "program": "dft", "energy_above_hull_meV_per_atom": 41, "band_gap_eV": 0.0, "band_gap_with_spin_orbit_eV": 0.0, "magnetic_order": "ferromagnetic", "kind_of_order_is_decided_in_this_method": false}, "notes_on_the_results": {"notes": ["Both edges belong to the majority spin.", "The structure was relaxed as a metal's, since r²SCAN+rVV10 leaves it no gap.", "The remaining notes are on the crystal's structure and ground state.", "The magnetic order is undecided, since the lowest states are too close to rank with confidence.", "Spin–orbit coupling takes the ground state's density of states at the Fermi level from 0.33 to 0.45 per eV per atom."]}, "run_times": {"this_property": ["HSE06 single point with band energies (12 atoms, 72 k-points, bands at 8 k-points, spin-polarised): 30 min on 16 vCPUs (Intel Xeon).", "PBEsol+U single point, 2 runs (12 atoms, 8 k-points, spin-polarised): 26 to 30 s each on 4 vCPUs (Intel Xeon).", "PBEsol+U search for the lowest filling of the orbitals (12 atoms, 8 k-points, spin-polarised, light settings): 3.5 min on 4 vCPUs (Intel Xeon).", "HSE06 single point with band energies, with its SCF unconverged, 2 runs (12 atoms, 72 k-points, bands at 8 k-points, spin-polarised): 81 s to 1.9 min each on 32 vCPUs (Intel Xeon).", "Together these used 9.9 vCPU-hours."]}}